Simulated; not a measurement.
{"formula": "Dy3Ga5O12", "space_group": "Ia-3d", "property": "relaxed structure and ground state", "method": {"name": "HSEsol", "program": "our DFT code", "in_general": "The crystal is relaxed with density functional theory in our DFT code, a plane-wave PAW code, using HSEsol, a hybrid of PBEsol with a quarter of exact exchange at short range, with spin. DFT starts from a learned potential's guess (PET-MAD or PET-OMat) where that lies near the starting structure, and from the starting structure too where the guess goes far. A few collinear magnetic orders are tried wherever a moment survives, and the relaxation keeps the starting symmetry unless such an order lowers it. All this is at 0 K, for perfectly ordered crystals, without zero-point energy, spin–orbit coupling, a Hubbard U or long-range dispersion forces. Here r²SCAN relaxes each crystal first and searches its magnetic orders. HSEsol then relaxes it again on a coarser k-mesh, and its energy is corrected to the usual mesh by the change that r²SCAN shows between the two. In HSE06, where we tested it, that leaves an error of about 2 meV per atom in an insulator, and up to 20 in a metal. Where both functionals give a crystal no moments and a gap of over 0.15 eV, and r²SCAN shows that the coarser mesh displaces its structure, that is corrected in the same way.", "caveats": ["Holding 4f in the core can leave false steps in formation energy against La and Lu, which keep it in the valence. We haven't measured them in HSEsol. A frozen 4f shell overstates the lanthanides' contraction. In our r²SCAN tests against measured cells, insulators' volumes were typically 2% too large with Pr or Nd and 1 to 2% too small with Dy to Tm, against 0.5% too large with Y, La or Lu.", "HSEsol keeps HSE06's screening length, which HSE06's authors chose partly by its agreement with 13 solids' measured band gaps, and this crystal may have been among them.", "Our PAW files hold the 4f electrons of Dy in the core, as those of a trivalent ion, so its 4f moments and levels are left out unless a method treats that shell by name."]}, "notes": ["Dy is calculated as trivalent, with its 4f electrons held in the core, so their moment and levels are left out. Its PAW file is pslibrary's, regenerated by Quantum ESPRESSO 7.5's atomic code with an added f projector that was set by agreement with VASP.", "Holding 4f in the core can leave false steps in formation energy against La and Lu, which keep it in the valence. We haven't measured them in HSEsol. A frozen 4f shell overstates the lanthanides' contraction. In our r²SCAN tests against measured cells, insulators' volumes were typically 2% too large with Pr or Nd and 1 to 2% too small with Dy to Tm, against 0.5% too large with Y, La or Lu."], "structure": {"cell": {"a": 12.168}, "sites": [["Dy", "24c", 0.125, 0, 0.25], ["Ga", "16a", 0, 0, 0], ["Ga", "24d", 0.375, 0, 0.25], ["O", "96h", 0.0276, 0.0559, 0.6499]], "relaxed_in": "HSEsol", "starting_structure": "a measured one from the Crystallography Open Database", "before_relaxation": {"space_group": "Ia-3d", "cell": {"a": 12.306}, "sites": [["Dy", "24c", 0.125, 0, 0.25], ["Ga", "16a", 0, 0, 0], ["Ga", "24d", 0.375, 0, 0.25], ["O", "96h", 0.0278, 0.0549, 0.6499]]}}, "values": {"volume_Å3_per_atom": 11.26, "density_g_per_cm3": 7.58, "formation_energy_eV_per_atom": -2.782, "band_gap_eV": 5.37, "least_direct_gap_eV": 5.37, "magnetic_order_without_4f_moments": "none"}, "measured": ["Measured at 300 K: a = 12.306 Å (Patzke et al., Zeitschrift für Kristallographie - New Crystal Structures 214, 143, 1999; COD 8101510). The relaxed volume is 3.3% smaller. In the measured cell, the relaxed fractional coordinates put every atom within 0.02 Å of its measured place."], "notes_on_the_results": {"notes": ["Relaxed Dy₃Ga₅O₁₂: space group Ia-3d, 80 atoms in the primitive cell, 11.26 Å³ per atom, 7.58 g/cm³", "Neighbours: Dy has 8 O (4 at 2.32 and 4 at 2.41 Å). Ga1 has 6 O at 1.98 Å [GaO₆ octahedron, angles 84 to 96°]. Ga2 has 4 O at 1.83 Å [GaO₄ tetrahedron, angles 99 to 115°]. O has 2 Ga at 1.83 and 1.98 Å (127° apart) and 2 Dy at 2.32 and 2.41 Å. The shortest Dy–Ga distance is 3.04 Å, Ga–Ga 3.40 Å and Dy–Dy 3.73 Å.", "Formation energy: −2.782 eV per atom, from hcp Dy (space group P6_3/mmc, with weak antiferromagnetic 5d moments in HSEsol), α-Ga (space group Cmce) and O₂ molecules.", "Magnetism: no moments. Dy's 4f moment is left out, since its 4f electrons are held in the core.", "r²SCAN had relaxed the crystal to 11.54 Å³ per atom.", "Band gap (HSEsol): 5.37 eV, direct, at Γ. On this structure r²SCAN's gap is 4.38 eV, and direct."]}, "run_times": {"this_calculation": ["The learned potential PET-OMat, first guess at the structure, which DFT may not use (80 atoms): 10 s on 4 vCPUs (AMD EPYC).", "Our DFT code, r²SCAN single point, 3 runs (80 atoms): from 13 s (4×4×4 k-mesh) to 21 s (3×3×3 k-mesh, spin-polarised) on 16 vCPUs (AMD EPYC), summing to 53 s.", "Our DFT code, r²SCAN single point (80 atoms, 2×2×2 k-mesh): 17 s on 4 vCPUs (AMD EPYC).", "Our DFT code, r²SCAN relaxation (80 atoms, 3×3×3 k-mesh, 5 steps): 15 s on 16 vCPUs (AMD EPYC).", "Our DFT code, HSEsol relaxation (80 atoms, 2×2×2 k-mesh, 5 steps): 9.1 min on 32 vCPUs (AMD EPYC).", "Our DFT code, r²SCAN single point with band energies, 3 runs (80 atoms, 3×3×3 k-mesh): from 10 s (bands at 2 k-points) to 25 s (bands at 8 k-points) on 16 vCPUs, summing to 59 s.", "Our DFT code, HSEsol single point (80 atoms, 2×2×2 k-mesh): 3.1 min on 16 vCPUs (AMD EPYC).", "Together these used 6.2 vCPU-hours."]}}